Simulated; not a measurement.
{"formula": "Y4Zr3O12", "space_group": "P-1", "property": "electric field gradients and quadrupole couplings", "method": {"name": "r²SCAN", "program": "dft", "known_error": "In our tests on 74 crystals, 83 quadrupole couplings of various elements lay typically 10% from the measured ones, and within 25% four times in five, though small ones can be far off."}, "notes": ["The gradients are for atoms at rest. Vzz is the tensor's principal value of largest size. A coupling is the size of eQVzz/h, for the isotope's tabulated quadrupole moment Q (Stone, IAEA, INDC(NDS)-0833, 2021). A site's number counts its element's sites in the structure's order.", "The remaining notes are on the crystal's structure and ground state.", "The gap in r²SCAN is typically 20 to 30% too narrow, by our tests."], "caution": "Some of these results are doubtful; see the notes after them.", "values": {"sites": {"Y1": {"Vzz_1e21_V_per_m2": -7.15, "asymmetry": 0.37}, "Y2": {"Vzz_1e21_V_per_m2": -6.73, "asymmetry": 0.65}, "Zr1": {"Vzz_1e21_V_per_m2": 13.9, "asymmetry": 0.61, "isotope": "91Zr", "quadrupole_coupling_size_MHz": 59.3, "highest_NQR_line_MHz": 16.7}, "Zr2": {"Vzz_1e21_V_per_m2": 9.47, "asymmetry": 0.91, "isotope": "91Zr", "quadrupole_coupling_size_MHz": 40.3, "highest_NQR_line_MHz": 10.8}, "O1": {"Vzz_1e21_V_per_m2": 1.95, "asymmetry": 0.34, "Vzz_axis": "at 55° to its shortest bond (to Zr)", "isotope": "17O", "quadrupole_coupling_size_MHz": 1.21, "highest_NQR_line_MHz": 0.354}, "O2": {"Vzz_1e21_V_per_m2": 1.45, "asymmetry": 0.38, "Vzz_axis": "at 24° to its shortest bond (to Zr)", "isotope": "17O", "quadrupole_coupling_size_MHz": 0.898, "highest_NQR_line_MHz": 0.262}, "O3": {"Vzz_1e21_V_per_m2": 2.18, "asymmetry": 0.14, "Vzz_axis": "at 29° to its shortest bond (to Zr)", "isotope": "17O", "quadrupole_coupling_size_MHz": 1.35, "highest_NQR_line_MHz": 0.402}, "O4": {"Vzz_1e21_V_per_m2": -2.1, "asymmetry": 0.41, "Vzz_axis": "at 22° to its shortest bond (to Zr)", "isotope": "17O", "quadrupole_coupling_size_MHz": 1.3, "highest_NQR_line_MHz": 0.378}, "O5": {"Vzz_1e21_V_per_m2": 2.02, "asymmetry": 0.79, "Vzz_axis": "at 43° to its shortest bond (to Zr)", "isotope": "17O", "quadrupole_coupling_size_MHz": 1.25, "highest_NQR_line_MHz": 0.343}, "O6": {"Vzz_1e21_V_per_m2": 1.85, "asymmetry": 0.98, "isotope": "17O", "quadrupole_coupling_size_MHz": 1.15, "highest_NQR_line_MHz": 0.305}}}, "structure": {"cell": {"a": 6.318, "b": 6.37, "c": 6.552, "alpha": 99.88, "beta": 98.48, "gamma": 99.61}, "sites": [["Y", "2i", 0.3027, 0.1345, 0.6097], ["Y", "2i", 0.3871, 0.6996, 0.8659], ["Zr", "1a", 0, 0, 0], ["Zr", "2i", 0.1518, 0.6025, 0.3301], ["O", "2i", 0.0224, 0.6787, 0.8824], ["O", "2i", 0.0787, 0.9126, 0.3046], ["O", "2i", 0.1716, 0.4303, 0.5747], ["O", "2i", 0.3138, 0.0662, 0.9406], ["O", "2i", 0.4113, 0.8115, 0.5656], ["O", "2i", 0.4137, 0.5837, 0.1795]], "relaxed_in": "r²SCAN", "starting_structure": "a calculated one from the Materials Project"}, "ground_state": {"method": "r²SCAN", "program": "dft", "energy_above_hull_meV_per_atom": 0, "magnetic_order": "none"}, "notes_on_the_results": {"notes": ["By Löwdin's projections, O3's p orbital along the axis of Vzz holds 1.64 electrons, and the two across it 1.69 each on average; O4's p orbital along the axis of Vzz holds 1.68 electrons, and the two across it 1.67 each on average; O5's p orbital along the axis of Vzz holds 1.66 electrons, and the two across it 1.68 each on average. These counts move charge from anions to cations, so they compare only between sites with like neighbours, and to about 0.03 electron. So small an imbalance says little about the gradient.", "Where the asymmetry is near 1, Vzz's sign and axis say little."]}, "run_times": {"this_property": ["r²SCAN single point with electric field gradients (19 atoms, 168 k-points): 7 s on 16 vCPUs (AMD EPYC).", "r²SCAN single point (19 atoms, 168 k-points): 10 s on 16 vCPUs (AMD EPYC).", "Together these used 4.5 vCPU-minutes."]}}